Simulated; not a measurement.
{"formula": "RbLiZnBr4", "space_group": "P2_1/m", "property": "refractive index and optical absorption", "method": {"name": "r²SCAN+rVV10 by independent particles, moved to HSE06's gap, without excitons, local fields, phonons or spin–orbit coupling", "program": "dft", "known_error": "In our tests on 54 crystals with direct gaps over 1.2 eV, it missed the refractive index measured below the gap by 3% on average, while Abbe numbers were about a quarter too high, and absorption near the edge was often only half the measured."}, "notes": ["The onsets rest on HSE06's gap, which is too narrow in such halides, and leave out excitons, which lower a real edge and so take back part of that error. In our tests on five, that gap lay from 1.5 eV under the measured edge of absorption to 0.3 above it.", "The remaining notes are on the crystal's structure and ground state.", "The gap of a halide in r²SCAN+rVV10 is typically 25 to 35% too narrow, by our tests."], "structure": {"cell": {"a": 6.363, "b": 7.482, "c": 9.094, "beta": 106.09}, "sites": [["Rb", "2e", 0.237, 0.25, 0.0771], ["Li", "2e", 0.3009, 0.25, 0.6518], ["Zn", "2e", 0.8141, 0.25, 0.6737], ["Br", "2e", 0.5092, 0.25, 0.4538], ["Br", "2e", 0.6464, 0.25, 0.8884], ["Br", "4f", 0.0644, 0.0018, 0.7203]], "relaxed_in": "r²SCAN+rVV10", "starting_structure": "a calculated one from the Alexandria database"}, "values": {"refractive_index_at_long_wavelengths": 1.75, "electronic_permittivity": 3.08, "refractive_index_at_589_nm": 1.79, "refractive_index_at_589_nm_by_polarisation": {"along b": 1.78, "at 15° from c": 1.78, "at 31° from a": 1.81}, "birefringence_at_long_wavelengths": 0.029, "birefringence_at_589_nm": 0.031, "abbe_number": 35, "onset_of_direct_absorption_at_1_per_μm_eV": 4.89, "onset_above_band_gap_eV": 0.13, "onset_of_direct_absorption_at_10_per_μm_eV": 5.76, "direct_absorption_at_589_nm_per_μm": 0, "efficiency_of_an_ideal_solar_cell_0.5_μm_thick_by_direct_absorption_percent": 0.0}, "ground_state": {"method": "r²SCAN+rVV10", "program": "dft", "energy_above_hull_meV_per_atom": 29, "magnetic_order": "none"}, "notes_on_the_results": {"notes": ["Every transition is moved up by 0.70 eV, which makes the least direct gap 4.76 eV, as in HSE06. That is also its band gap, to within 0.02 eV.", "The transition across r²SCAN+rVV10's least direct gap, at Γ, is allowed: its Kane energy 2|p|²/m is 1.63 eV, as a mean over polarisations.", "Some polarisation reaches 1 per μm at 4.78 eV, and at 5.40 eV all of them do, a spread of 0.62 eV. The first polarisation lies along b and the last at 23° from a, 90° apart.", "Up to 12 eV, the mean ε₂, smoothed by 0.1 eV, has peaks of 2.0 at 6.6 eV and 5.7 at 8.4 eV."]}, "run_times": {"this_property": ["HSE06 single point with band energies (14 atoms, 18 k-points, bands at 2 k-points): 16 s on 16 vCPUs (Intel Xeon).", "r²SCAN+rVV10 single point with independent-particle optics (14 atoms, 54 k-points, 126 bands, k·p interpolation between the k-points): 1.9 min on 4 vCPUs (Intel Xeon).", "r²SCAN+rVV10 single point with independent-particle optics (14 atoms, 54 k-points, 1 k-point for the optics, 36 empty bands): 50 s on 4 vCPUs (Intel Xeon).", "Together these used 15 vCPU-minutes."]}}